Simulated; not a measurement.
{"formula": "Sr2N", "space_group": "R-3m", "property": "plasma frequency and Fermi velocity", "method": {"name": "r²SCAN+rVV10", "program": "The DFT code and BoltzTraP2 26.3.1", "known_error": "In our tests on 28 metals, its plasma frequencies missed the measured ones by 13% in the median and were mostly too high, most of all in the magnets Fe and FeSn, at 1.7 and 2.6 times the measured."}, "notes": ["BoltzTraP2 interpolated the bands from 663 irreducible k-points. The sums over the Fermi surface are at 300 K, without spin–orbit coupling. The plasma frequency is Drude's, unscreened. All electrons are taken to have one mean free path λ, which isn't calculated. Correlations that make electrons heavier are left out."], "values": {"plasma_frequency_eV": 2.62, "rms_fermi_velocity_1e5_m_per_s": 5.14, "resistivity_times_mean_free_path_1e-16_ohm_m2": 36.8, "lowest_plasma_frequency_eV": 1.0, "highest_plasma_frequency_eV": 3.13, "resistivity_times_mean_free_path_along_best_axis_1e-16_ohm_m2": 25.8, "resistivity_times_mean_free_path_along_worst_axis_1e-16_ohm_m2": 254}, "structure": {"cell": {"a": 3.818, "c": 20.895}, "sites": [["Sr", "6c", 0, 0, 0.2681], ["N", "3a", 0, 0, 0]], "relaxed_in": "r²SCAN+rVV10", "starting_structure": "a calculated one from the Materials Project"}, "ground_state": {"method": "r²SCAN+rVV10", "program": "dft", "energy_above_hull_meV_per_atom": 0, "magnetic_order": "none"}, "notes_on_the_results": {"notes": ["The plasma frequency is 3.13 eV in the ab plane and 1.00 along c, with a root mean square of 2.62.", "The resistivity times λ is 25.8 × 10⁻¹⁶ Ω m² in the ab plane and 254 along c, with a harmonic mean of 36.8."]}, "run_times": {"this_property": ["r²SCAN+rVV10 single point with band energies, 4 runs (3 atoms, 500 k-points): from 6 s (bands at 290 k-points) to 13 s (bands at 320 k-points) on 4 vCPUs, summing to 37 s.", "r²SCAN+rVV10 single point with band energies (3 atoms, 500 k-points, bands at 663 k-points): 3 s on 16 vCPUs (AMD EPYC).", "BoltzTraP2, band interpolation and Boltzmann transport, 3 runs (3 atoms, 1 band): from 2 s (98 irreducible k-points) to 4 s (663 irreducible k-points) on 4 vCPUs (Intel Xeon), summing to 8 s.", "Together these used 3.8 vCPU-minutes."]}}